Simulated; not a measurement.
{"formula": "La3Cu2In4", "space_group": "C2/m", "property": "Bader charges", "method": {"name": "r²SCAN, with Bader's analysis of the density", "program": "our DFT code", "known_error": "In our tests on over 100 crystals, our DFT code's and VASP's mean charges of an element differed by 0.01 e in the median, and by about 0.3 e at most, in perchlorates, where our DFT code's match a calculation with all the electrons."}, "notes": ["Sites are numbered by element in the order of the structure's list, and are given only where an element's atoms differ by 0.05 e or more.", "A Bader charge is not an oxidation state: in a salt it's usually smaller, and in an alloy it also counts how the atoms share the space.", "Our own script averages the atoms' charges, and gives any maximum of the density on a bond between two like atoms of a non-metal or metalloid to those atoms.", "Electrons between the atoms, as in an electride, count as an atom's unless the density has a maximum there."], "caution": "The crystal's structure or ground state is in some doubt; see the notes after the results.", "values": {"mean_charges_e": {"La": 1.38, "Cu": -0.68, "In": -0.7}, "charges_of_unlike_sites_e": {"In1": -0.76, "In2": -0.64}, "mean_basin_volumes_Å3": {"La": 24.6, "Cu": 22.1, "In": 28.9}}, "structure": {"cell": {"a": 11.481, "b": 4.764, "c": 9.205, "beta": 111.94}, "sites": [["La", "2a", 0, 0, 0], ["La", "4i", 0.3253, 0, 0.3551], ["Cu", "4i", 0.4023, 0, 0.7301], ["In", "4i", 0.03, 0, 0.3581], ["In", "4i", 0.2648, 0, 0.9147]], "relaxed_in": "r²SCAN", "starting_structure": "a calculated one from the Alexandria database"}, "ground_state": {"method": "r²SCAN", "program": "our DFT code", "energy_above_hull_meV_per_atom": 17, "magnetic_order": "ferromagnetic", "kind_of_order_is_decided_in_this_method": false}, "notes_on_the_results": {"notes": ["The remaining notes are on the crystal's structure and ground state.", "The magnetic order is undecided, since the lowest states are too close to rank with confidence. DFT often gives a metal weak moments that the real one lacks, so this one's may not be real."]}, "run_times": {"this_property": ["Our DFT code, r²SCAN single point with Bader charges (9 atoms, 480 k-points, spin-polarised): 77 s on 16 vCPUs (AMD EPYC)."]}}